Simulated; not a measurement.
{"formula": "Ba3GeI2", "space_group": "Fddd", "property": "Bader charges", "method": {"name": "r²SCAN+rVV10, with Bader's analysis of the density", "program": "our DFT code", "known_error": "In our tests on over 100 crystals, our DFT code's and VASP's mean charges of an element differed by 0.01 e in the median, and by about 0.3 e at most, in perchlorates, where our DFT code's match a calculation with all the electrons."}, "notes": ["A Bader charge is not an oxidation state: in a salt it's usually smaller, and in an alloy it also counts how the atoms share the space.", "Our own script averages the atoms' charges, and gives any maximum of the density on a bond between two like atoms of a non-metal or metalloid to those atoms.", "The values leave out spin–orbit coupling."], "caution": "The crystal's structure or ground state is in some doubt; see the notes after the results.", "values": {"mean_charges_e": {"Ba": 1.28, "Ge": -2.15, "I": -0.85}, "mean_basin_volumes_Å3": {"Ba": 31.9, "Ge": 53.3, "I": 55.6}}, "structure": {"origin_choice": 2, "cell": {"a": 10.041, "b": 14.045, "c": 29.536}, "sites": [["Ba", "16e", 0.3351, 0.125, 0.125], ["Ba", "32h", 0.1101, 0.3572, 0.2157], ["Ge", "16g", 0.125, 0.125, 0.0408], ["I", "16g", 0.125, 0.125, 0.3789], ["I", "16g", 0.125, 0.125, 0.5479]], "relaxed_in": "r²SCAN+rVV10", "starting_structure": "a measured one from the Crystallography Open Database"}, "ground_state": {"method": "r²SCAN+rVV10", "program": "our DFT code", "energy_above_hull_meV_per_atom": 0, "magnetic_order": "none"}, "notes_on_the_results": {"notes": ["The remaining notes are on the crystal's structure and ground state.", "The ground state's band edges weren't searched for again with spin–orbit coupling, so its gap with that may be too wide.", "In r²SCAN+rVV10, a gap as narrow as this crystal's is often half the real one, or less."]}, "run_times": {"this_property": ["Our DFT code, r²SCAN+rVV10 single point with Bader charges (24 atoms, 48 k-points): 48 s on 16 vCPUs (AMD EPYC)."]}}